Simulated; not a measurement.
{"series": "On fluorinated monoclinic ZrO₂(-111), with 18.0 F per nm², M(CH₃)₃ hands one CH₃ to one Zr atom, and leaves with one of the surface's halogen atoms", "what_changes": "the central atom M", "about": "These values are gathered from the members' own records, and the series may have further members that aren't given here. A pair of members is compared in the methods that have both. The methods disagree on it if two put it in opposite orders, each by more than any stated margin, and it's otherwise too close to tell if one is within that margin. Signs are counted likewise. A percentage is null where the mean size is within the margin. Agreement between methods doesn't show that they're right.", "quantities": [{"quantity": "the barrier from the lowest earlier minimum on the surface to the saddle, in eV", "methods_and_checks": ["A model of a step in thermal atomic layer etching. Materials and reagents are varied systematically, so this pair needn't be a known or workable etch. A star marks what is bound to the surface. Each gas is the one written molecule, though some would condense or form dimers, as those of Al and Ga do strongly. Plane-wave PAW DFT on slabs in the DFT code, with no zero-point terms. A learned potential proposed the structures, r²SCAN+rVV10 converged them, and any other method is a single point on those. This sort missed our check against the temperatures at which chlorosilanes begin to exchange Cl for F on fluoride powders, which tests only an order. Over 14 cases, the path's highest point over the free reagent in r²SCAN+rVV10 put 16 of 22 like pairs (73%) in the measured order, where the mark was 75% and chance gives 50%. No other reagent or sort of surface was tested. Si(CH₃)₄, which doesn't react, lay above SiCl₄ on 5 of the 5 fluorides that have both values, where the mark was 5 of 6. No single step's measured barrier was found. RPBE has no dispersion term, so can put a state that dispersion binds, as it does a large adsorbed molecule, far too high. The methods' agreement is therefore also counted without it. A search with twice the effort and another seed led DFT to a highest saddle or a product over 0.1 eV lower in 8 of 28 repeated cases (by up to 1.19 eV), and to another sort of outcome in 3. On bare oxides alone, it found a lower one in 4 of 7. "], "members": [{"member": "B", "note": "F* + B(CH₃)₃ → CH₃* + BF(CH₃)₂. B goes to a terminal F of the same Zr atom. It's on the prepared surface, which can rebuild to a lower form. Its own record lists a doubt.", "r²SCAN+rVV10": 1.25, "HSE06-D3(BJ)": 1.29, "rev-vdW-DF2": 1.28, "RPBE": 1.7, "ωB97M-V": 1.28}, {"member": "Ga", "note": "F* + Ga(CH₃)₃ → CH₃* + GaF(CH₃)₂. Ga goes to a terminal F of the same Zr atom. In r²SCAN+rVV10 this path's own products lie 0.9 eV above the saddle. It's on the prepared surface, which can rebuild to a lower form. Its own record lists a doubt. ", "r²SCAN+rVV10": 0.61, "HSE06-D3(BJ)": 0.63, "rev-vdW-DF2": 0.61, "RPBE": 0.87, "ωB97M-V": 0.66}, {"member": "In", "note": "F* + In(CH₃)₃ → CH₃* + InF(CH₃)₂. In goes to a terminal F of the same Zr atom. In r²SCAN+rVV10 this path's own products lie 1.2 eV above the saddle. It's on the prepared surface, which can rebuild to a lower form. Its own record lists a doubt.", "r²SCAN+rVV10": 0.42, "HSE06-D3(BJ)": 0.47, "rev-vdW-DF2": 0.44, "RPBE": 0.68}], "agreement": {"margin": 0.03, "all methods but RPBE": {"on_each_member's_sign": {"agree": 3, "disagree": 0}, "on_each_pair's_order": {"agree": 3, "disagree": 0}}, "all methods": {"on_each_member's_sign": {"agree": 3, "disagree": 0}, "on_each_pair's_order": {"agree": 3, "disagree": 0}}, "HSE06-D3(BJ) against r²SCAN+rVV10": {"on_each_member's_sign": {"agree": 3, "disagree": 0}, "on_each_pair's_order": {"agree": 3, "disagree": 0}, "mean_difference": 0.0367, "mean_absolute_difference_as_percent_of_the_mean_size": 4.8, "mean_absolute_difference_in_changes_between_members_as_percent_of_their_mean_size": 3.6}, "rev-vdW-DF2 against r²SCAN+rVV10": {"on_each_member's_sign": {"agree": 3, "disagree": 0}, "on_each_pair's_order": {"agree": 3, "disagree": 0}, "mean_difference": 0.0167, "mean_absolute_difference_as_percent_of_the_mean_size": 2.2, "mean_absolute_difference_in_changes_between_members_as_percent_of_their_mean_size": 3.6}, "ωB97M-V against r²SCAN+rVV10": {"on_each_member's_sign": {"agree": 2, "disagree": 0}, "on_each_pair's_order": {"agree": 1, "disagree": 0}, "mean_difference": 0.04, "mean_absolute_difference_as_percent_of_the_mean_size": 4.3, "mean_absolute_difference_in_changes_between_members_as_percent_of_their_mean_size": 3.1}, "RPBE against r²SCAN+rVV10": {"on_each_member's_sign": {"agree": 3, "disagree": 0}, "on_each_pair's_order": {"agree": 3, "disagree": 0}, "mean_difference": 0.323, "mean_absolute_difference_as_percent_of_the_mean_size": 42.5, "mean_absolute_difference_in_changes_between_members_as_percent_of_their_mean_size": 22.9}}}, {"quantity": "the largest rise on the whole way from the reactants to the products, any desorption included, in eV", "methods_and_checks": ["A model of a step in thermal atomic layer etching. Materials and reagents are varied systematically, so this pair needn't be a known or workable etch. A star marks what is bound to the surface. Each gas is the one written molecule, though some would condense or form dimers, as those of Al and Ga do strongly. Plane-wave PAW DFT on slabs in the DFT code, with no zero-point terms. A learned potential proposed the structures, r²SCAN+rVV10 converged them, and any other method is a single point on those. This sort missed our check against the temperatures at which chlorosilanes begin to exchange Cl for F on fluoride powders, which tests only an order. Over 14 cases, the path's highest point over the free reagent in r²SCAN+rVV10 put 16 of 22 like pairs (73%) in the measured order, where the mark was 75% and chance gives 50%. No other reagent or sort of surface was tested. Si(CH₃)₄, which doesn't react, lay above SiCl₄ on 5 of the 5 fluorides that have both values, where the mark was 5 of 6. No single step's measured barrier was found. RPBE has no dispersion term, so can put a state that dispersion binds, as it does a large adsorbed molecule, far too high. The methods' agreement is therefore also counted without it. A search with twice the effort and another seed led DFT to a highest saddle or a product over 0.1 eV lower in 8 of 28 repeated cases (by up to 1.19 eV), and to another sort of outcome in 3. On bare oxides alone, it found a lower one in 4 of 7. "], "members": [{"member": "B", "note": "F* + B(CH₃)₃ → CH₃* + BF(CH₃)₂. B goes to a terminal F of the same Zr atom. It's on the prepared surface, which can rebuild to a lower form. Its own record lists a doubt.", "r²SCAN+rVV10": 1.25, "HSE06-D3(BJ)": 1.29, "rev-vdW-DF2": 1.28, "RPBE": 1.98, "ωB97M-V": 1.28}, {"member": "Ga", "note": "F* + Ga(CH₃)₃ → CH₃* + GaF(CH₃)₂. Ga goes to a terminal F of the same Zr atom. In r²SCAN+rVV10 this path's own products lie 0.9 eV above the saddle. It's on the prepared surface, which can rebuild to a lower form. In r²SCAN+rVV10 it is the leaving molecule's desorption (with any later settling of the surface), after the exchange, from the most strongly bound state that a separate search found, into which no path was calculated. Along the path alone it's 1.53 eV. Its own record lists a doubt.", "r²SCAN+rVV10": 2.01, "HSE06-D3(BJ)": 2.1, "rev-vdW-DF2": 1.69, "RPBE": 1.14, "ωB97M-V": 2.06}, {"member": "In", "note": "F* + In(CH₃)₃ → CH₃* + InF(CH₃)₂. In goes to a terminal F of the same Zr atom. In r²SCAN+rVV10 this path's own products lie 1.2 eV above the saddle. It's on the prepared surface, which can rebuild to a lower form. In r²SCAN+rVV10 it is the leaving molecule's desorption (with any later settling of the surface), after the exchange, from the most strongly bound state that a separate search found, into which no path was calculated. Along the path alone it's 1.62 eV. Its own record lists a doubt.", "r²SCAN+rVV10": 2.42, "HSE06-D3(BJ)": 2.54, "rev-vdW-DF2": 2.09, "RPBE": 1.09}], "agreement": {"margin": 0.03, "all methods but RPBE": {"on_each_member's_sign": {"agree": 3, "disagree": 0}, "on_each_pair's_order": {"agree": 3, "disagree": 0}}, "all methods": {"on_each_member's_sign": {"agree": 3, "disagree": 0}, "on_each_pair's_order": {"agree": 0, "disagree": 3}}, "HSE06-D3(BJ) against r²SCAN+rVV10": {"on_each_member's_sign": {"agree": 3, "disagree": 0}, "on_each_pair's_order": {"agree": 3, "disagree": 0}, "mean_difference": 0.0833, "mean_absolute_difference_as_percent_of_the_mean_size": 4.4, "mean_absolute_difference_in_changes_between_members_as_percent_of_their_mean_size": 6.8}, "rev-vdW-DF2 against r²SCAN+rVV10": {"on_each_member's_sign": {"agree": 3, "disagree": 0}, "on_each_pair's_order": {"agree": 3, "disagree": 0}, "mean_difference": -0.207, "mean_absolute_difference_as_percent_of_the_mean_size": 12.0, "mean_absolute_difference_in_changes_between_members_as_percent_of_their_mean_size": 30.8}, "ωB97M-V against r²SCAN+rVV10": {"on_each_member's_sign": {"agree": 2, "disagree": 0}, "on_each_pair's_order": {"agree": 1, "disagree": 0}, "mean_difference": 0.04, "mean_absolute_difference_as_percent_of_the_mean_size": 2.5, "mean_absolute_difference_in_changes_between_members_as_percent_of_their_mean_size": 2.6}, "RPBE against r²SCAN+rVV10": {"on_each_member's_sign": {"agree": 3, "disagree": 0}, "on_each_pair's_order": {"agree": 0, "disagree": 3}, "mean_difference": -0.49, "mean_absolute_difference_as_percent_of_the_mean_size": 51.6, "mean_absolute_difference_in_changes_between_members_as_percent_of_their_mean_size": 176.1}}}, {"quantity": "the saddle's energy from the gas, in eV", "methods_and_checks": ["A model of a step in thermal atomic layer etching. Materials and reagents are varied systematically, so this pair needn't be a known or workable etch. A star marks what is bound to the surface. Each gas is the one written molecule, though some would condense or form dimers, as those of Al and Ga do strongly. Plane-wave PAW DFT on slabs in the DFT code, with no zero-point terms. A learned potential proposed the structures, r²SCAN+rVV10 converged them, and any other method is a single point on those. This sort missed our check against the temperatures at which chlorosilanes begin to exchange Cl for F on fluoride powders, which tests only an order. Over 14 cases, the path's highest point over the free reagent in r²SCAN+rVV10 put 16 of 22 like pairs (73%) in the measured order, where the mark was 75% and chance gives 50%. No other reagent or sort of surface was tested. Si(CH₃)₄, which doesn't react, lay above SiCl₄ on 5 of the 5 fluorides that have both values, where the mark was 5 of 6. No single step's measured barrier was found. RPBE has no dispersion term, so can put a state that dispersion binds, as it does a large adsorbed molecule, far too high. The methods' agreement is therefore also counted without it. A search with twice the effort and another seed led DFT to a highest saddle or a product over 0.1 eV lower in 8 of 28 repeated cases (by up to 1.19 eV), and to another sort of outcome in 3. On bare oxides alone, it found a lower one in 4 of 7. "], "members": [{"member": "B", "note": "F* + B(CH₃)₃ → CH₃* + BF(CH₃)₂. B goes to a terminal F of the same Zr atom. It's on the prepared surface, which can rebuild to a lower form. Its own record lists a doubt.", "r²SCAN+rVV10": 0.85, "HSE06-D3(BJ)": 0.83, "rev-vdW-DF2": 0.97, "RPBE": 1.98, "ωB97M-V": 0.85}, {"member": "Ga", "note": "F* + Ga(CH₃)₃ → CH₃* + GaF(CH₃)₂. Ga goes to a terminal F of the same Zr atom. In r²SCAN+rVV10 this path's own products lie 0.9 eV above the saddle. It's on the prepared surface, which can rebuild to a lower form. Its own record lists a doubt.", "r²SCAN+rVV10": 0.04, "HSE06-D3(BJ)": 0.0, "rev-vdW-DF2": 0.2, "RPBE": 1.14, "ωB97M-V": 0.08}, {"member": "In", "note": "F* + In(CH₃)₃ → CH₃* + InF(CH₃)₂. In goes to a terminal F of the same Zr atom. In r²SCAN+rVV10 this path's own products lie 1.2 eV above the saddle. It's on the prepared surface, which can rebuild to a lower form. Its own record lists a doubt.", "r²SCAN+rVV10": -0.21, "HSE06-D3(BJ)": -0.22, "rev-vdW-DF2": -0.01, "RPBE": 0.99}], "agreement": {"margin": 0.03, "all methods but RPBE": {"on_each_member's_sign": {"agree": 1, "disagree": 0, "too_close_to_tell": 2}, "on_each_pair's_order": {"agree": 3, "disagree": 0}}, "all methods": {"on_each_member's_sign": {"agree": 1, "disagree": 1, "too_close_to_tell": 1}, "on_each_pair's_order": {"agree": 3, "disagree": 0}}, "HSE06-D3(BJ) against r²SCAN+rVV10": {"on_each_member's_sign": {"agree": 2, "disagree": 0, "too_close_to_tell": 1}, "on_each_pair's_order": {"agree": 3, "disagree": 0}, "mean_difference": -0.0233, "mean_absolute_difference_as_percent_of_the_mean_size": 6.4, "mean_absolute_difference_in_changes_between_members_as_percent_of_their_mean_size": 2.8}, "rev-vdW-DF2 against r²SCAN+rVV10": {"on_each_member's_sign": {"agree": 2, "disagree": 0, "too_close_to_tell": 1}, "on_each_pair's_order": {"agree": 3, "disagree": 0}, "mean_difference": 0.16, "mean_absolute_difference_as_percent_of_the_mean_size": 43.6, "mean_absolute_difference_in_changes_between_members_as_percent_of_their_mean_size": 7.5}, "ωB97M-V against r²SCAN+rVV10": {"on_each_member's_sign": {"agree": 2, "disagree": 0}, "on_each_pair's_order": {"agree": 1, "disagree": 0}, "mean_difference": 0.02, "mean_absolute_difference_as_percent_of_the_mean_size": 4.5, "mean_absolute_difference_in_changes_between_members_as_percent_of_their_mean_size": 4.9}, "RPBE against r²SCAN+rVV10": {"on_each_member's_sign": {"agree": 2, "disagree": 1}, "on_each_pair's_order": {"agree": 3, "disagree": 0}, "mean_difference": 1.14, "mean_absolute_difference_as_percent_of_the_mean_size": 311.8, "mean_absolute_difference_in_changes_between_members_as_percent_of_their_mean_size": 9.4}}}, {"quantity": "the adsorption energy, in eV", "methods_and_checks": ["A model of a step in thermal atomic layer etching. Materials and reagents are varied systematically, so this pair needn't be a known or workable etch. A star marks what is bound to the surface. Each gas is the one written molecule, though some would condense or form dimers, as those of Al and Ga do strongly. Plane-wave PAW DFT on slabs in the DFT code, with no zero-point terms. A learned potential proposed the structures, r²SCAN+rVV10 converged them, and any other method is a single point on those. This sort missed our check against the temperatures at which chlorosilanes begin to exchange Cl for F on fluoride powders, which tests only an order. Over 14 cases, the path's highest point over the free reagent in r²SCAN+rVV10 put 16 of 22 like pairs (73%) in the measured order, where the mark was 75% and chance gives 50%. No other reagent or sort of surface was tested. Si(CH₃)₄, which doesn't react, lay above SiCl₄ on 5 of the 5 fluorides that have both values, where the mark was 5 of 6. No single step's measured barrier was found. RPBE has no dispersion term, so can put a state that dispersion binds, as it does a large adsorbed molecule, far too high. The methods' agreement is therefore also counted without it. A search with twice the effort and another seed led DFT to a highest saddle or a product over 0.1 eV lower in 8 of 28 repeated cases (by up to 1.19 eV), and to another sort of outcome in 3. On bare oxides alone, it found a lower one in 4 of 7. "], "members": [{"member": "B", "note": "F* + B(CH₃)₃ → CH₃* + BF(CH₃)₂. It's on the prepared surface, which can rebuild to a lower form. Its own record lists a doubt.", "r²SCAN+rVV10": -0.4, "HSE06-D3(BJ)": -0.46, "rev-vdW-DF2": -0.32, "RPBE": 0.28, "ωB97M-V": -0.43}, {"member": "Ga", "note": "F* + Ga(CH₃)₃ → CH₃* + GaF(CH₃)₂. It's on the prepared surface, which can rebuild to a lower form. Its own record lists a doubt. ", "r²SCAN+rVV10": -0.57, "HSE06-D3(BJ)": -0.63, "rev-vdW-DF2": -0.41, "RPBE": 0.27, "ωB97M-V": -0.58}, {"member": "In", "note": "No reliable value was found."}], "agreement": {"margin": 0.03, "all methods but RPBE": {"on_each_member's_sign": {"agree": 2, "disagree": 0}, "on_each_pair's_order": {"agree": 1, "disagree": 0}}, "all methods": {"on_each_member's_sign": {"agree": 0, "disagree": 2}, "on_each_pair's_order": {"agree": 0, "disagree": 0, "too_close_to_tell": 1}}, "HSE06-D3(BJ) against r²SCAN+rVV10": {"on_each_member's_sign": {"agree": 2, "disagree": 0}, "on_each_pair's_order": {"agree": 1, "disagree": 0}, "mean_difference": -0.06, "mean_absolute_difference_as_percent_of_the_mean_size": 12.4, "mean_absolute_difference_in_changes_between_members_as_percent_of_their_mean_size": 0.0}, "rev-vdW-DF2 against r²SCAN+rVV10": {"on_each_member's_sign": {"agree": 2, "disagree": 0}, "on_each_pair's_order": {"agree": 1, "disagree": 0}, "mean_difference": 0.12, "mean_absolute_difference_as_percent_of_the_mean_size": 24.7, "mean_absolute_difference_in_changes_between_members_as_percent_of_their_mean_size": 47.1}, "ωB97M-V against r²SCAN+rVV10": {"on_each_member's_sign": {"agree": 2, "disagree": 0}, "on_each_pair's_order": {"agree": 1, "disagree": 0}, "mean_difference": -0.02, "mean_absolute_difference_as_percent_of_the_mean_size": 4.1, "mean_absolute_difference_in_changes_between_members_as_percent_of_their_mean_size": 11.8}, "RPBE against r²SCAN+rVV10": {"on_each_member's_sign": {"agree": 0, "disagree": 2}, "on_each_pair's_order": {"agree": 0, "disagree": 0, "too_close_to_tell": 1}, "mean_difference": 0.76, "mean_absolute_difference_as_percent_of_the_mean_size": 156.7, "mean_absolute_difference_in_changes_between_members_as_percent_of_their_mean_size": 94.1}}}, {"quantity": "the reaction energy, in eV", "methods_and_checks": ["A model of a step in thermal atomic layer etching. Materials and reagents are varied systematically, so this pair needn't be a known or workable etch. A star marks what is bound to the surface. Each gas is the one written molecule, though some would condense or form dimers, as those of Al and Ga do strongly. Plane-wave PAW DFT on slabs in the DFT code, with no zero-point terms. A learned potential proposed the structures, r²SCAN+rVV10 converged them, and any other method is a single point on those. This sort missed our check against the temperatures at which chlorosilanes begin to exchange Cl for F on fluoride powders, which tests only an order. Over 14 cases, the path's highest point over the free reagent in r²SCAN+rVV10 put 16 of 22 like pairs (73%) in the measured order, where the mark was 75% and chance gives 50%. No other reagent or sort of surface was tested. Si(CH₃)₄, which doesn't react, lay above SiCl₄ on 5 of the 5 fluorides that have both values, where the mark was 5 of 6. No single step's measured barrier was found. RPBE has no dispersion term, so can put a state that dispersion binds, as it does a large adsorbed molecule, far too high. The methods' agreement is therefore also counted without it. A search with twice the effort and another seed led DFT to a highest saddle or a product over 0.1 eV lower in 8 of 28 repeated cases (by up to 1.19 eV), and to another sort of outcome in 3. On bare oxides alone, it found a lower one in 4 of 7. "], "members": [{"member": "B", "note": "F* + B(CH₃)₃ → CH₃* + BF(CH₃)₂. It's on the prepared surface, which can rebuild to a lower form. Its own record lists a doubt.", "r²SCAN+rVV10": 0.72, "HSE06-D3(BJ)": 0.63, "rev-vdW-DF2": 0.73, "RPBE": 0.86, "ωB97M-V": 0.68}, {"member": "Ga", "note": "F* + Ga(CH₃)₃ → CH₃* + GaF(CH₃)₂. It's on the prepared surface, which can rebuild to a lower form. Its own record lists a doubt.", "r²SCAN+rVV10": 0.96, "HSE06-D3(BJ)": 0.89, "rev-vdW-DF2": 0.94, "RPBE": 1.07, "ωB97M-V": 0.96}, {"member": "In", "note": "F* + In(CH₃)₃ → CH₃* + InF(CH₃)₂. It's on the prepared surface, which can rebuild to a lower form. Its own record lists a doubt.", "r²SCAN+rVV10": 0.99, "HSE06-D3(BJ)": 0.96, "rev-vdW-DF2": 0.97, "RPBE": 1.09}], "agreement": {"margin": 0.03, "all methods but RPBE": {"on_each_member's_sign": {"agree": 3, "disagree": 0}, "on_each_pair's_order": {"agree": 2, "disagree": 0, "too_close_to_tell": 1}}, "all methods": {"on_each_member's_sign": {"agree": 3, "disagree": 0}, "on_each_pair's_order": {"agree": 2, "disagree": 0, "too_close_to_tell": 1}}, "HSE06-D3(BJ) against r²SCAN+rVV10": {"on_each_member's_sign": {"agree": 3, "disagree": 0}, "on_each_pair's_order": {"agree": 2, "disagree": 0, "too_close_to_tell": 1}, "mean_difference": -0.0633, "mean_absolute_difference_as_percent_of_the_mean_size": 7.1, "mean_absolute_difference_in_changes_between_members_as_percent_of_their_mean_size": 22.2}, "rev-vdW-DF2 against r²SCAN+rVV10": {"on_each_member's_sign": {"agree": 3, "disagree": 0}, "on_each_pair's_order": {"agree": 2, "disagree": 0, "too_close_to_tell": 1}, "mean_difference": -0.01, "mean_absolute_difference_as_percent_of_the_mean_size": 1.9, "mean_absolute_difference_in_changes_between_members_as_percent_of_their_mean_size": 11.1}, "ωB97M-V against r²SCAN+rVV10": {"on_each_member's_sign": {"agree": 2, "disagree": 0}, "on_each_pair's_order": {"agree": 1, "disagree": 0}, "mean_difference": -0.02, "mean_absolute_difference_as_percent_of_the_mean_size": 2.4, "mean_absolute_difference_in_changes_between_members_as_percent_of_their_mean_size": 16.7}, "RPBE against r²SCAN+rVV10": {"on_each_member's_sign": {"agree": 3, "disagree": 0}, "on_each_pair's_order": {"agree": 2, "disagree": 0, "too_close_to_tell": 1}, "mean_difference": 0.117, "mean_absolute_difference_as_percent_of_the_mean_size": 13.1, "mean_absolute_difference_in_changes_between_members_as_percent_of_their_mean_size": 14.8}}}]}